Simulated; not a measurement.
{"formula": "NaTlPb2Se4", "space_group": "P2/m", "property": "relaxed structure and formation energy", "method": {"name": "r²SCAN+rVV10", "program": "dft"}, "notes": ["A learned potential took the relaxation's first steps, and DFT finished it. No distortion of lower symmetry was looked for, except any that an order of spins or orbitals brings, so the crystal may be unstable against one.", "The values with spin–orbit coupling rest on a further run, with no atom moved. All the others leave it out. In our tests on four compounds of Pb, formation energies lay 0.12 eV per atom below measured enthalpies on average without the coupling, and 0.03 below with it.", "The hull is built from a list of measured and predicted phases of these elements, in the same method. Most of those were relaxed by a learned potential and then loosely by DFT, which in a few left the potential's cell as it was.", "Without spin–orbit coupling, which lowers free atoms of Tl, Pb, Bi and Po, the cohesive energy is too high.", "The states at the Fermi level are averaged over about 0.1 eV.", "A label such as Pb1 counts that element's sites, in the structure's order.", "The formation energy is relative to bcc Na, hcp Tl, fcc Pb and trigonal Se.", "Our list of phases has no other structure of this formula, so none was compared."], "structure": {"cell": {"a": 7.208, "b": 4.248, "c": 7.32, "beta": 108.42}, "sites": [["Na", "1a", 0, 0, 0], ["Tl", "1f", 0, 0.5, 0.5], ["Pb", "1e", 0.5, 0.5, 0], ["Pb", "1g", 0.5, 0, 0.5], ["Se", "2m", 0.241, 0, 0.7508], ["Se", "2n", 0.2387, 0.5, 0.2503]], "relaxed_in": "r²SCAN+rVV10", "before_relaxation": {"source": "a calculated one from the Alexandria database", "space_group": "P2/m", "cell": {"a": 7.321, "b": 4.321, "c": 7.403, "beta": 108.44}, "sites": [["Na", "1a", 0, 0, 0], ["Tl", "1f", 0, 0.5, 0.5], ["Pb", "1e", 0.5, 0.5, 0], ["Pb", "1g", 0.5, 0, 0.5], ["Se", "2m", 0.2442, 0, 0.7521], ["Se", "2n", 0.2415, 0.5, 0.2509]]}}, "values": {"formation_energy_eV_per_atom": -0.645, "energy_above_hull_meV_per_atom": 33, "cohesive_energy_eV_per_atom": 3.21, "band_gap_eV": 0.0, "states_at_fermi_level_per_eV_per_atom": 0.32, "unenhanced_sommerfeld_coefficient_mJ_per_K2_per_mol_of_atoms": 0.74, "density_g_per_cm3": 7.48, "volume_Å3_per_atom": 26.58, "magnetic_order": "none", "formation_energy_with_spin_orbit_eV_per_atom": -0.585, "band_gap_with_spin_orbit_eV": 0.0, "states_at_fermi_level_with_spin_orbit_per_eV_per_atom": 0.32, "dimensions_of_bonding": 3, "is_polar": false, "nearest_neighbours_Å": {"Tl–Se": 2.88, "Na–Se": 2.89, "Pb–Se": 3.0}, "neighbours": {"Na": "6 Se (2 at 2.89 and 4 at 2.97 Å) [NaSe₆ octahedron]", "Tl": "6 Se (2 at 2.88 and 4 at 2.98 Å) [TlSe₆ octahedron]", "Pb1": "6 Se (2 at 3.01 and 4 at 3.03 Å) [PbSe₆ octahedron]", "Pb2": "6 Se (2 at 3.00 and 4 at 3.04 Å) [PbSe₆ octahedron]", "Se1": "1 Na at 2.89 Å, 2 Tl at 2.98 Å and 3 Pb (1 at 3.00 and 2 at 3.03 Å)", "Se2": "1 Tl at 2.88 Å, 2 Na at 2.97 Å and 3 Pb (1 at 3.01 and 2 at 3.04 Å)"}, "lowest_mixture_of_other_formulas": [{"formula": "PbSe", "space_group": "Fm-3m", "share_of_atoms": 0.5, "formation_energy_eV_per_atom": -0.669, "structure_is_from": "the Materials Project"}, {"formula": "Na7Tl3Se8", "space_group": "P-1", "share_of_atoms": 0.204, "formation_energy_eV_per_atom": -0.897, "structure_is_by_analogy": true}, {"formula": "TlSe", "space_group": "I4/mcm", "share_of_atoms": 0.182, "formation_energy_eV_per_atom": -0.371, "structure_is_from": "the Materials Project"}, {"formula": "Na2Se3", "space_group": "Pnma", "share_of_atoms": 0.114, "formation_energy_eV_per_atom": -0.809, "structure_is_by_analogy": true}], "energy_above_that_mixture_meV_per_atom": 33}, "notes_on_the_results": {"notes": ["Through its 6 Se, Na shares edges with 2 Na, 4 Tl and 6 Pb, and corners with 6 Pb. Through its 6 Se, Tl shares edges with 4 Na, 2 Tl and 6 Pb, and corners with 6 Pb. Through its 6 Se, Pb1 shares edges with 4 Na, 2 Tl and 6 Pb, and corners with 6 Tl. Through its 6 Se, Pb2 shares edges with 2 Na, 4 Tl and 6 Pb, and corners with 6 Na.", "No moments survive from a start with parallel spins."], "on_the_method": {"known_error": "On compounds with a large volume per atom in our tests, it missed measured formation enthalpies by 0.06 eV per atom and volumes by 1.7% on average. Its competing phases and elements may have used any of our builds. Put on one zero, their energies agreed within 0.13 meV per atom in nine of ten, but about one magnetic run in fifty ended in another state."}}, "run_times": {"relaxation_and_ground_state": ["The learned potential PET-MAD, first guess at the structure, which DFT may not use (8 atoms): 13 s on 4 vCPUs (Intel Xeon).", "r²SCAN+rVV10 single point, 2 runs (8 atoms): 11 s (144 k-points, light settings) and 14 s (48 k-points, spin-polarised) on 4 vCPUs (Intel Xeon).", "r²SCAN+rVV10 single point, 2 runs (8 atoms): 9 s (384 k-points) and 9 s (144 k-points, spin-polarised, light settings) on 16 vCPUs (Intel Xeon).", "r²SCAN+rVV10 relaxation (8 atoms, 180 k-points, 5 steps): 13 s on 16 vCPUs (Intel Xeon).", "r²SCAN+rVV10 single point with band energies (8 atoms, 240 k-points, bands at 299 k-points): 17 s on 16 vCPUs (Intel Xeon).", "r²SCAN+rVV10 single point with density of states (8 atoms, 96 k-points, 768-point k-mesh for the density of states): 14 s on 16 vCPUs (Intel Xeon).", "r²SCAN+rVV10+SOC single point with density of states (8 atoms, 96 k-points, 768-point k-mesh for the density of states): 47 s on 16 vCPUs (Intel Xeon).", "Together these used 32 vCPU-minutes."]}}